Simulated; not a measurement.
{"property": "capture of carriers at a defect's level", "host": "SiGe, ordered as zinc blende (the real alloy is random)", "formula": "SiGe", "space_group": "F-43m", "defect": "Ta on a site of Si", "symbol": "Ta_Si", "level": "(+1/0)", "series": ["Capture at the levels of Ta_Si in SiGe, ordered as zinc blende (the real alloy is random)", "Capture at the (+1/0) level of Ta_Si in SiGe, ordered as zinc blende (the real alloy is random), alone and with a neighbouring defect", "Capture at the (+1/0) level of defects on a site of Si in SiGe, ordered as zinc blende (the real alloy is random)", "Capture at the (+1/0) level of Ta on a group-IV site, in several hosts"], "method": "Every value is calculated by DFT, and not measured, in our plane-wave PAW DFT code. Each is under its method's name: the screened hybrid HSE06; DD-r²SCAN, which is r²SCAN with a share of 1/ε∞ = 0.081 of unscreened exact exchange; the middle-range hybrid HISS; or plain r²SCAN, whose gap is too narrow. The cell has 216 sites, on r²SCAN's lattice, with a shifted 2×2×2 k-mesh and smooth cutoffs centred on 360 eV (HSE06 and HISS) and 390 eV (DD-r²SCAN and r²SCAN). The defect's runs and the band edges take large frozen cores for Ge. Each charge's start came from a search of many sites, shapes and spins in r²SCAN and HSE06. HSE06 relaxed those starts. To find two states that a downhill path joins, one charge's structure is then given the other charge and relaxed. Each method relaxed both states at those spins, and followed each along the line through the minima, with closed shells kept unpolarised. Lower electronic states were searched for at both minima's structures, and not at the other points. The points take a looser SCF tolerance than the default, which moved a test's energy by under 0.2 meV. Where the carrier leaves its orbital on the defect, the difference of the two curves is extended as a straight line. Levels have Kumagai and Oba's correction (Phys. Rev. B 89, 195205), and count from that method's own band edges. Cross-sections follow Alkauskas, Yan and Van de Walle (Phys. Rev. B 90, 075202), on each method's anharmonic curves. All take HSE06's electron–phonon coupling with the bands within 26 meV of the edge, uncorrected for the cell's charge, and a point charge's Sommerfeld factor at HSE06's harmonic mean mass. That analysis is by our own code. There is no spin–orbit coupling, dispersion term, vibrational entropy or narrowing of the gap by vibrations.", "lab_check": {"result": "This kind missed most of the marks that were set before it was compared with measurements. Only its levels passed. The figures are HSE06's, mostly for Si, Ge and GaN, and no gate oxide or silicon nitride was checked.", "levels": "Passed in HSE06 and DD-r²SCAN, and missed in the other two. 55 of 57 were found, and missed by 0.13 eV on average (10% of the gap), and by up to 0.67. DD-r²SCAN's missed by 0.13, HISS's by 0.18 and r²SCAN's by 0.28. Differences within a host missed by 0.14 eV, which is 90% of their mean size, though those over 0.2 eV had the right sign in 93% of pairs. The only three in oxides (Ga₂O₃ and ZnO) were all about 0.4 eV too shallow (34 to 71% of their depth). HSE06's gaps of GaN and AlN are 8% too narrow, and the other hybrids' 5 to 16% too wide. Oxides' gaps may be further off.", "relaxation_energies": "Missed. 20 were too large by 0.17 eV on average (53% of the measured mean), as an offset and not a factor, and the other hybrids' were larger still. In GaN about 0.07 eV of that comes from how the measured ones are defined. Changes within a host were good to 28%, and those over 0.1 eV had the right sign in 96% of pairs. Ten phonon energies were 37% too low, largely as they leave out the ions beyond the cell.", "light": "Missed. All 16 energies were too low, by 0.45 eV on average (17%; DD-r²SCAN's missed by 12% and HISS's by 11%) and by up to 1.3 in ZnO, though changes over 0.2 eV within a host all had the right sign. Ten widths in GaN were within 11% on average, but their order was unreliable.", "cross_sections": "Missed badly. 30 of 44 got a value. The 16 that release under three times their relaxation energy were off by a median factor of 10, and by up to 10⁵. The other 14 were off by a median factor of about 6,000, and by up to 10¹⁰ or more, nearly all too low, as were all 7 at attractive centres.", "barriers": "Missed. The cross-sections' own had a value for only 11, which missed by 0.02 eV on average, or as much as their size. Of the 16 classical barriers on the curves, 8 were under 0.1 eV, and the rest were 0.12 to 2.3 eV. So a high barrier or a small cross-section here doesn't show that the real capture is slow."}, "known_error": "A random sample, of 69 levels of 25 defects, was repeated in HSE06 in a cell about twice as large, at one k-point. In gaps over 2 eV the levels moved by 0.3% of the gap on average, the relaxation energies by 1.5% of their mean and the barriers by 5% of theirs. In narrower gaps those were 1.3%, 7% and 27%, the last mostly in a few cases. Cross-sections typically moved under twofold, but at worst by over 10⁵ (in Ge). By the later, fuller set of those repeats, about one in nine distances between the minima, and one in seven Huang–Rhys factors, moved by 10% or more. Searching 26 crossings in all coordinates changed their barriers by about 20% of their mean, and lowered 5 by over 0.1 eV. In a small cell, VASP's HSE06 repeated 172 sums of the two relaxation energies to 0.3% of their mean in the wider gaps, and to 0.5% in the narrower. In one more it ended in another electronic state, and was 55% higher. A barrier that rests on an extended curve is rough. Searching 47 defects again, with three times the random moves, found a state that was over 0.1 eV lower at 5 of their 154 stable charges (3%), all in oxides.", "definitions": "Q is the mass-weighted distance along the straight line from the higher charge's minimum (x = 0) to the lower's (x = 1). A charge's relaxation energy is its energy at the other's structure above its own minimum. Its phonon energy is from the cell's curvature along Q about that minimum, and its Huang–Rhys factor counts the phonons in its relaxation. A barrier on the curves is the least classical energy at which the two states meet, with the carrier at its band's edge. Tunnelling or a crossing off the line can make a real activation energy far lower, and a repulsive centre's field adds to it. Marcus's is (released − λ)²/4λ, for the mean relaxation energy λ, where the two are within twofold. A capture is inverted if it releases more than the final charge's relaxation energy. Light's energies are vertical ones, between the level and that band's edge. They're given where they lie in the gap and both charges keep the carrier on the defect, and don't show that it glows. A width is at half height, for a Gaussian. It takes one vibration along the line for all those in the cell, and so is narrower than they would give wherever soft and stiff ones both take part. A cross-section is for direct capture by many phonons alone, into one final structure, and is the coefficient over √(3kT/m), with the density-of-states mass. It leaves out capture through excited or hydrogen-like states, other vibrations, Auger capture and light, so a real one can be far larger. The carrier is taken to be in its band, though many oxides trap holes by themselves. A host's atom between the sites, with an empty site beside it, has sometimes just swung aside by about 1 Å, with its bonds whole. A small v is a vacancy.", "notes_with_values_in_HSE06_unless_they_name_another_method": ["Some of these results are doubtful; see the notes after them."], "band_gap_eV": {"HSE06": 1.09, "DD-r²SCAN": 1.1, "HISS": 1.35, "r²SCAN": 0.77}, "level_above_valence_band_eV": {"HSE06": 0.1, "DD-r²SCAN": 0.09, "HISS": 0.18, "r²SCAN": -0.02}, "distance_between_the_minima_u½Å": {"HSE06": 0.83, "DD-r²SCAN": 0.8, "HISS": 0.8, "r²SCAN": 0.82}, "longest_move_of_an_atom_Å": {"HSE06": 0.03, "DD-r²SCAN": 0.03, "HISS": 0.02, "r²SCAN": 0.02}, "states": [{"charge": 1, "net_spin_μB": 0, "structure_in_HSE06": "One Ta lies on a 4-fold site of Si, with 4 Ge at 2.54 Å.", "relaxation_energy_eV": {"HSE06": 0.03, "DD-r²SCAN": 0.03, "HISS": 0.04, "r²SCAN": 0.03}, "phonon_energy_meV": {"HSE06": 20, "DD-r²SCAN": 20, "HISS": 22, "r²SCAN": 19}, "Huang_Rhys_factor": {"HSE06": 1.6, "DD-r²SCAN": 1.6, "HISS": 1.7, "r²SCAN": 1.5}}, {"charge": 0, "net_spin_μB": 1, "structure_in_HSE06": "One Ta lies on a 4-fold site of Si, with 4 Ge at 2.54 Å.", "relaxation_energy_eV": {"HSE06": 0.03, "DD-r²SCAN": 0.03, "HISS": 0.04, "r²SCAN": 0.03}, "phonon_energy_meV": {"HSE06": 20, "DD-r²SCAN": 20, "HISS": 22, "r²SCAN": 19}, "Huang_Rhys_factor": {"HSE06": 1.6, "DD-r²SCAN": 1.5, "HISS": 1.7, "r²SCAN": 1.5}}], "electron_capture": {"reaction": "Ta_Si(+1) + e⁻ → Ta_Si(0)", "centre": "attractive", "energy_released_eV": {"HSE06": 0.99, "DD-r²SCAN": 1.01, "HISS": 1.17, "r²SCAN": 0.8}, "barrier_rests_on_an_extended_curve_in": "HSE06, DD-r²SCAN, HISS and r²SCAN", "barrier_on_the_curves_eV": {"HSE06": "over 2.5", "DD-r²SCAN": "over 2.5", "HISS": "over 2.5", "r²SCAN": "over 2.5"}, "Marcus's_barrier_eV": {"HSE06": "over 2.5", "DD-r²SCAN": "over 2.5", "HISS": "over 2.5", "r²SCAN": "over 2.5"}, "emitted_light_eV": {"HSE06": 0.96, "DD-r²SCAN": 0.98, "HISS": 1.13, "r²SCAN": 0.77}, "its_width_at_0_K_eV": {"HSE06": 0.06, "DD-r²SCAN": 0.06, "HISS": 0.07, "r²SCAN": 0.06}, "absorbed_light_that_frees_the_carrier_eV": {"HSE06": 1.03, "DD-r²SCAN": 1.04, "HISS": 1.2}, "doubts_on_the_cross_section": "In HSE06 the capture releases over three times its relaxation energy, where one vibration gives far too little, and other routes usually take over. An attractive centre often captures much faster through its hydrogen-like states.", "direct_multiphonon_cross_section_at_300_K_cm²": {"HSE06": "under 1e-24", "DD-r²SCAN": "under 1e-24", "HISS": "under 1e-24", "r²SCAN": "under 1e-24"}, "in_HSE06": {"coupling_eV_per_u½Å": 0.0038, "coupling_taken_at": "Ta_Si(0)", "Sommerfeld_factor_at_300_K": 6.7}}, "hole_capture": {"reaction": "Ta_Si(0) + h⁺ → Ta_Si(+1)", "centre": "neutral", "energy_released_eV": {"HSE06": 0.1, "DD-r²SCAN": 0.09, "HISS": 0.18, "r²SCAN": -0.02}, "barrier_on_the_curves_eV": {"HSE06": 0.03, "DD-r²SCAN": 0.03, "HISS": 0.15, "r²SCAN": 0.02}, "Marcus's_barrier_eV": {"HSE06": 0.03, "DD-r²SCAN": 0.03, "HISS": 0.15, "r²SCAN": 0.02}, "emitted_light_eV": {"HSE06": 0.07, "DD-r²SCAN": 0.06, "HISS": 0.15}, "its_width_at_0_K_eV": {"HISS": 0.07}, "absorbed_light_that_frees_the_carrier_eV": {"HSE06": 0.13, "DD-r²SCAN": 0.12, "HISS": 0.22}, "doubts_on_the_cross_section": "In HSE06 the capture releases over three times its relaxation energy, where one vibration gives far too little, and other routes usually take over. The coupling along the line is very weak, as it is where symmetry forbids it, so other vibrations, or a band just past the edge, may carry the capture.", "direct_multiphonon_cross_section_at_300_K_cm²": {"HSE06": 1.1e-19, "DD-r²SCAN": 1.1e-19, "HISS": 8.9e-21, "r²SCAN": 2.4e-21}, "its_range_among_the_hybrids_in_decades": 1.1, "in_HSE06": {"coupling_eV_per_u½Å": 0.0001, "coupling_taken_at": "Ta_Si(+1)", "Sommerfeld_factor_at_300_K": 1.0, "coefficient_at_300_K_cm³_per_s": 1.8e-12, "cross_section_cm²": {"150 K": 9.7e-20, "450 K": 1.1e-19}, "its_activation_energy_near_300_K_eV": 0.0}}, "agreement_between_methods": {"the_level_lies": {"in the gap's lower half": "HSE06, DD-r²SCAN and HISS", "outside the gap": "r²SCAN"}, "the_lower_barrier_on_the_curves_is": {"the hole's": "HSE06, DD-r²SCAN, HISS and r²SCAN"}, "the_electron's_capture_is": {"inverted": "HSE06, DD-r²SCAN, HISS and r²SCAN"}, "the_hole's_capture_is": {"inverted": "HSE06, DD-r²SCAN and HISS", "not inverted": "r²SCAN"}, "range_of_λ_among_the_hybrids_as_percent_of_its_mean": 13}, "atoms_in_HSE06": {"orbital_that_takes_the_carrier": "By Löwdin's projections at x = 0.5 and one k-point, which can make like atoms differ, it has 74% on Ta1 (mostly d), and 2% on the half of the atoms that is furthest from the defect.", "bonds_and_near_distances_that_change_most_Å_from_+1_to_0": ["Ge3–Si3 2.405 → 2.391", "Ge4–Si1 2.405 → 2.391", "Si5–Ge1 2.405 → 2.391", "Ge2–Si8 2.405 → 2.391", "Ge3–Si6 2.405 → 2.391", "Si4–Ge1 2.405 → 2.391"], "columns": "atom | place at x = 0, in Å from the defect's middle | move to x = 1, in Å | moments at x = 0 and 1, in μB", "nearest_atoms": ["Ta1 | 0.00 0.00 0.00 | 0.00 0.00 0.00 | 0.00 0.77", "Ge1 | -1.47 -1.47 -1.47 | 0.01 0.01 -0.01 | 0.00 0.02", "Ge2 | 1.47 -1.47 1.47 | -0.01 0.01 0.01 | 0.00 0.02", "Ge3 | 1.47 1.47 -1.47 | -0.01 -0.01 -0.01 | 0.00 0.02", "Ge4 | -1.47 1.47 1.47 | 0.01 -0.01 0.01 | 0.00 0.02", "Si1 | -2.81 -0.02 2.81 | 0.00 0.02 0.01 | 0.00 0.01", "Si2 | 2.81 -2.81 -0.02 | -0.02 0.02 0.01 | 0.00 0.00", "Si3 | 2.81 -0.02 -2.81 | 0.00 0.02 -0.01 | 0.00 0.01", "Si4 | 0.02 -2.81 -2.81 | -0.02 0.00 -0.01 | 0.00 0.01", "Si5 | -2.81 0.02 -2.81 | 0.00 -0.02 -0.01 | 0.00 0.01", "Si6 | -0.02 2.81 -2.81 | 0.02 0.00 -0.01 | 0.00 0.01", "Si7 | -2.81 2.81 -0.02 | 0.02 -0.02 0.01 | 0.00 0.00", "Si8 | 2.81 0.02 2.81 | 0.00 -0.02 0.01 | 0.00 0.01", "Si9 | 2.81 2.81 0.02 | -0.02 -0.02 -0.01 | 0.00 0.00"]}, "curves_in_HSE06": {"columns": "x | Q in u½Å | the cell's energy in eV above its own minimum, of Ta_Si(+1) | of Ta_Si(0). Brackets mark a point that the curve leaves out, as one charge's electrons are changing their state there or before it, and a dash one that wasn't obtained.", "points": ["-9.11 | -7.53 | 2.593 | –", "-6.64 | -5.49 | 1.395 | –", "-4.32 | -3.57 | 0.597 | (0.799)", "-2.08 | -1.72 | 0.139 | 0.305", "0.00 | 0.00 | 0.000 | 0.032", "0.50 | 0.41 | 0.008 | 0.008", "1.00 | 0.83 | 0.033 | 0.000", "3.08 | 2.54 | 0.309 | 0.141", "5.28 | 4.36 | 0.912 | 0.602", "7.51 | 6.21 | 1.851 | 1.401", "9.86 | 8.15 | 3.187 | 2.599"]}, "host_crystal": {"primitive_cell_Å": ["2.7734 -2.7734 0.0000", "-2.7734 0.0000 -2.7734", "2.7734 2.7734 0.0000"], "supercell_matrix": [[3, 6, 3], [3, 0, 3], [3, 0, -3]], "nearest_image_Å": 16.6, "means_over_directions_in_HSE06": {"optical_permittivity": 12.37, "static_permittivity": 12.4}, "masses_of_one_band_and_valley_in_HSE06": {"electron": {"density_of_states": 0.33, "harmonic_mean": 0.26}, "hole": {"density_of_states": 0.46, "harmonic_mean": 0.16}}}, "notes_on_the_results": {"notes_with_values_in_HSE06_unless_they_name_another_method": ["This Ta_Si(+1) lies 0.04 eV above the lowest that was found at that charge. The level between the two charges' lowest states is at 0.14 eV from the valence band's edge.", "When the lowest Ta_Si(+1) was given an electron, it relaxed to a state 0.30 eV above the lowest Ta_Si(0).", "In r²SCAN the level lies outside the gap, so one of the two charges would give up its carrier to a band."]}, "run_times": ["HSE06 relaxation and search for lower electronic states in our DFT code, 4 runs (216 atoms): 38 to 108 s each on one H200.", "HSE06 in our DFT code: both charges' relaxations, the points of both curves, and the searches for lower electronic states (216 atoms): 422 s on one H100.", "HSE06 relaxation of the perfect supercell, and band edges in the primitive cell, in our DFT code (216 atoms): 20 s on one H200.", "HSE06 electron–phonon couplings with the band edges in our DFT code (216 atoms): 384 s on one H200.", "DD-r²SCAN in our DFT code: both charges' relaxations, the points of both curves, and the searches for lower electronic states (216 atoms): 568 s on one H200.", "DD-r²SCAN relaxation of the perfect supercell, and band edges in the primitive cell, in our DFT code (216 atoms): 28 s on one H200.", "HISS in our DFT code: both charges' relaxations, the points of both curves, and the searches for lower electronic states (216 atoms): 476 s on one H200.", "HISS relaxation of the perfect supercell, and band edges in the primitive cell, in our DFT code (216 atoms): 24 s on one H200.", "r²SCAN in our DFT code: both charges' relaxations, the points of both curves, and the searches for lower electronic states (216 atoms): 2,842 s on 32 vCPUs (AMD EPYC).", "r²SCAN relaxation of the perfect supercell, and band edges in the primitive cell, in our DFT code (216 atoms): 45 s on 32 vCPUs (AMD EPYC)."]}